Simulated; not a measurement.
{"formula": "Sn4GeS5", "space_group": "I4", "property": "piezoelectric response", "method": {"name": "r²SCAN, from the Berry phases and stresses of strained cells, the Born charges and the vibrations at Γ, at 0 K", "program": "dft", "known_error": "In our tests of r²SCAN on three crystals like wurtzite, d₃₃ was 2 to 20% from the measured one, and a soft crystal's coefficients, or those whose electrons' and atoms' parts largely cancel, can be much further off."}, "notes": ["The values leave out spin–orbit coupling."], "values": {"largest_longitudinal_e_C_per_m2": null, "largest_longitudinal_d_pC_per_N": null, "largest_shear_d_pC_per_N": null, "size_of_hydrostatic_d_pC_per_N": null, "largest_longitudinal_g_mV_m_per_N": null, "largest_thickness_coupling_k2_percent": null, "largest_shear_thickness_coupling_k2_percent": null, "largest_clamped_film_e31f_C_per_m2": null, "largest_harvesting_figure_GPa": null, "e_C_per_m2": null, "d_pC_per_N": null}, "structure": {"cell": {"a": 9.12, "c": 5.817}, "sites": [["Sn", "8c", 0.1066, 0.2988, 0], ["Ge", "2a", 0, 0, 0.4872], ["S", "2a", 0, 0, 0.0646], ["S", "8c", 0.104, 0.2838, 0.5368]], "relaxed_in": "r²SCAN", "starting_structure": "a calculated one from the Alexandria database"}, "ground_state": {"method": "r²SCAN", "program": "dft", "energy_above_hull_meV_per_atom": 113, "magnetic_order": "none"}, "notes_on_the_results": {"notes": ["No reliable coefficients were found. A vibration at Γ is imaginary, at 56i cm⁻¹, so in r²SCAN the crystal would distort, unless zero-point motion or heat holds it. The response to a strain is given only at a minimum. That vibration's kinetic energy is 61% S, 27% Ge and 12% Sn.", "The remaining notes are on the crystal's structure and ground state.", "At its size, the gap in r²SCAN is typically 20 to 40% too narrow, by our tests, and can be under half the real one."]}, "run_times": {"this_property": ["r²SCAN DFPT Γ-point phonons, permittivity and Born charges with their ground state (10 atoms, 160 k-points, 8×8×8 k-mesh for the density and further k-points of its own for the field's response): 88 s on 16 vCPUs (AMD EPYC)."]}}